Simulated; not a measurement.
{"formula": "CaScH5", "space_group": "C2/c", "property": "refractive index and optical absorption", "method": {"name": "r²SCAN by independent particles, moved to HSE06's gap, without excitons, local fields, phonons or spin–orbit coupling", "program": "dft", "known_error": "In our tests on 54 crystals with direct gaps over 1.2 eV, it missed the refractive index measured below the gap by 3% on average, while Abbe numbers were about a quarter too high, and absorption near the edge was often only half the measured."}, "notes": ["The onsets share the error of HSE06's gap. In our tests on 150 semiconductors to which it gave 1 to 4 eV, HSE06 missed the measured gap by 0.3 eV on average, and was up to about 1 eV too narrow in ionic ones.", "The remaining notes are on the crystal's structure and ground state.", "The gap in r²SCAN is typically 20 to 30% too narrow, by our tests."], "caution": "Some of these results are doubtful; see the notes after them.", "values": {"refractive_index_at_long_wavelengths": 2.1, "electronic_permittivity": 4.39, "refractive_index_at_589_nm": 2.19, "refractive_index_at_589_nm_by_polarisation": {"along a": 2.15, "along b": 2.17, "along c": 2.23}, "birefringence_at_long_wavelengths": 0.064, "birefringence_at_589_nm": 0.079, "abbe_number": null, "onset_of_direct_absorption_at_1_per_μm_eV": 3.72, "onset_above_band_gap_eV": 1.59, "onset_of_direct_absorption_at_10_per_μm_eV": 4.21, "direct_absorption_at_589_nm_per_μm": 0, "efficiency_of_an_ideal_solar_cell_0.5_μm_thick_by_direct_absorption_percent": 0.7}, "structure": {"cell": {"a": 3.888, "b": 14.187, "c": 5.082, "beta": 92.62}, "sites": [["Ca", "4e", 0, 0.1741, 0.25], ["Sc", "4e", 0, 0.4254, 0.25], ["H", "4e", 0, 0.8739, 0.25], ["H", "8f", 0.0036, 0.3141, 0.0073], ["H", "8f", 0.229, 0.463, 0.5953]], "relaxed_in": "r²SCAN", "starting_structure": "a calculated one, made by putting other elements into a structure from the Materials Project or the Crystallography Open Database and relaxing it with the learned potential PET-OMat"}, "ground_state": {"method": "r²SCAN", "program": "dft", "energy_above_hull_meV_per_atom": 34, "magnetic_order": "none"}, "notes_on_the_results": {"notes": ["Every transition is moved up by 0.77 eV, which makes the least direct gap 3.13 eV, as in HSE06. The band gap in HSE06 is 2.13 eV, and without phonons nothing is absorbed between the two.", "The transition across r²SCAN's least direct gap, at Γ, is forbidden or nearly so: its Kane energy 2|p|²/m is under 0.01 eV. The first transition at that point whose mean Kane energy is 1 eV or more lies 1.23 eV higher.", "Direct absorption that is under 1 per μm, but can still matter in a thick piece, begins at the least direct gap of 3.13 eV.", "Some polarisation reaches 1 per μm at 3.35 eV, but from 3.41 to 3.58 eV none does, and only at 4.14 eV do they all. The first polarisation lies along b and the last at 41° from a, 90° apart. In between, the strongest absorption falls back to 0.74 per μm, at 3.52 eV.", "Up to 10 eV, the mean ε₂, smoothed by 0.1 eV, has a peak of 6.1 at 5.9 eV.", "The mean index rises by 0.0736 from 656 to 486 nm, for an Abbe number of 16.1, which doesn't count, since with phonons the crystal would absorb some of that light across its indirect gap.", "Sunlight (AM1.5G) offers 11.9 mA/cm² above the band gap of 2.13 eV, of which a film 500 nm thick on a mirror, with no reflection at its front, absorbs 0.4 by direct transitions. With only the radiative loss of a perfect absorber with that gap, a film's efficiency would be 0.7%. With so indirect a gap a real film also absorbs with a phonon's help, as silicon does, and could be far more efficient.", "A weaker band lies below the main absorption, and the onset at 1 per μm may be either's."]}, "run_times": {"this_property": ["HSE06 single point with band energies (14 atoms, 108 k-points, bands at 3 k-points): 15 s on 16 vCPUs (AMD EPYC).", "r²SCAN single point with independent-particle optics (14 atoms, 135 k-points, 81 bands, k·p interpolation between the k-points): 83 s on 4 vCPUs (Intel Xeon).", "r²SCAN single point with independent-particle optics (14 atoms, 135 k-points, 1 k-point for the optics, 39 empty bands): 17 s on 4 vCPUs (Intel Xeon).", "Together these used 11 vCPU-minutes."]}}